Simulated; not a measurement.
{"property": "binding of a point defect to a dislocation", "host": "GaP", "host_structure": "zinc-blende", "dislocation": "perfect 60° dislocation", "burgers_vector": "1/2⟨110⟩, 3.86 Å long", "line": "⟨110⟩", "glide_plane": "{111}", "core": "P core", "form": "glide set, with a 5/7 ring and a single period (rings as seen along the line)", "defect": "Cr in place of Ga", "series": ["Substitutes for Ga, and its vacancy, at the perfect 60° dislocation (P core) in GaP, by defect", "Cr in place of Ga at the dislocations of GaP, by dislocation"], "definition": "The defect's energy in the perfect crystal less that at its best place found at the core, each over the same cell without it, so that a positive value means attraction. The defect is defined by the atoms added and removed, and may take any shape. The main value has the Fermi level at the middle of each method's own gap, and on each side the charge that HSE06 makes stable there, among those found. The cores' own bands keep their filling.", "cell": "A periodic cell of 576 atoms, 15.4 Å long along the line, has two straight dislocations of opposite sign. Each lies 19 Å from the nearest other, and the cell was strained to cancel its mean stress, except along the line. They were begun undissociated, and the cell is too small for widely split partials. The two cores are chemically unlike, and can carry opposite charges, which shifts each one's electrostatic potential. One dislocation takes the defect.", "method": "Plane-wave PAW DFT in our DFT code, at 0 K, with no vibrations or spin–orbit coupling. Every run has a cutoff of 330 eV (the middle of its fade, and below the program's default for many elements) and Gaussian smearing of 0.01 eV. r²SCAN relaxed the structures, at its own lattice. The values in HSE06 and a dielectric-dependent r²SCAN hybrid (10.7% exact exchange, which is 1/ε∞ in r²SCAN) are single points on those. Each supercell's energy follows our DFT code's search for lower electronic states, magnetic ones included. The reference is a perfect supercell of 576 atoms with the same length along the line. Forces are under 0.02 eV/Å, at the k-point (¼, ¼, ¼). Charged cells have Kumagai and Oba's correction, with r²SCAN's static permittivity (a mean of 11.4), and the two cells are aligned by the potential at the atoms farthest from the cores. A charge counts only where our own test finds its carriers bound to the defect, and not spread through the cell or along a core. A carrier that only a hybrid's own relaxation would trap is missed.", "search": "At the core the learned potential PET-OMat made 57 relaxations, from unlike sites and from random leaps. At each charge of the main search another learned potential relaxed 37 starts. DFT relaxed 12 structures: the lowest of those and some sites picked for their strain or bonding, and at other charges its own lowest. The perfect crystal was searched likewise, with 4 in DFT. At the charge +1 at the core, HSE06 was also run on a structure of higher spin (4 P at 2.35–2.47 Å, 2.7 Å from the core's middle), which in r²SCAN has 4 μB and lies 0.09 eV above the best. Each hybrid that ran at that charge takes the lower of the two, which in HSE06 is that structure.", "known_errors": "This kind of calculation missed its small check against measurements. In Si, r²SCAN binds neutral O 44% and neutral B 90% more strongly than measured, and neutral Au 53% more weakly, though measurements average over sites. A weaker check of sites, mostly against images of nitride alloys, passed with 9 of 10: in eight cases in GaN, AlN and diamond (four from one experiment) r²SCAN puts the solute on the observed side of the core, as its size alone would, and in GaN it picks the dislocation that gathers more Al, but not the one that gathers more Mg. Binding energies in other hosts, and the charge levels, are unchecked. In 15 repeats, a cell with 1.8 times the atoms changed r²SCAN's binding by 0.025 eV (3%) on average, and by up to 0.08 eV (20%) for a charged dopant in GaAs. In 5, a longer line changed it by 0.016 eV (1%) on average. In 29 random cases, two searches from different seeds, one twice as wide and neither with exchanges of atoms, gave main values within 0.05 eV in 25. For a vacancy and an interstitial in SiC they differed by 0.6 and 0.7 eV (19 and 66%). In 6 cases the energy at some charge differed by over 0.1 eV, so the other charges and the levels are less sure. On 67 bindings in 14 semiconductors, r²SCAN in VASP differed by 0.024 eV (2%) on average, and at most by 0.18 eV (43%), for Cu in InP. That leaves out five in which VASP ended in another spin state, and those in which it gave no value. In 58 tests of r²SCAN, PBEsol and RPBE on small cells, these settings gave forces within 0.5% of those at 600 eV with the default cores.", "doubts": ["Some of these results are doubtful; see the notes after them."], "charge": {"at_the_core": 0, "in_the_perfect_crystal": -1}, "binding_energy_eV": {"r²SCAN": 1.2, "HSE06": 1.08, "dielectric-dependent r²SCAN hybrid": 1.11}, "agreement": "All find attraction. They span 0.12 eV, or 11% of their mean size.", "by_charge": {"+1": {"r²SCAN at the core": "5 P at 2.29–2.55 Å, 2.0 μB", "r²SCAN in the perfect crystal": "4 P at 2.31–2.32 Å, 2.0 μB", "binding_eV": {"r²SCAN": 1.23, "HSE06": 1.82}}, "0": {"r²SCAN at the core": "5 P at 2.31–2.58 Å, 3.0 μB", "r²SCAN in the perfect crystal": "4 P at 2.35–2.36 Å, 3.0 μB", "binding_eV": {"r²SCAN": 1.19, "HSE06": 1.23}}, "−1": {"r²SCAN at the core": "5 P at 2.31–2.56 Å, 4.0 μB", "r²SCAN in the perfect crystal": "4 P at 2.37–2.38 Å, 4.0 μB", "binding_eV": {"r²SCAN": 1.01, "HSE06": 0.95}}, "−2": {"r²SCAN at the core": "not calculated", "r²SCAN in the perfect crystal": "4 P at 2.38 Å, 5.0 μB"}}, "charge_levels": {"about": "Transitions between the charges that count, in eV above the perfect crystal's valence edge, so with no shallow, hydrogen-like ones. HSE06 has only the charges that r²SCAN makes stable, or nearly so, in or near its gap, at the core or in the crystal. The core's are given only within the window in which the clean core stays neutral, as judged by the clean array's bands and by opening or forming a bond to trap two carriers, with like trials of one. Here it's narrowed by a deeper trap, which separate runs found by relaxing a guest's charged form without the guest.", "r²SCAN": {"crystal's_gap": 1.85, "in_the_perfect_crystal": {"+1/0": 0.34, "0/−1": 0.94, "−1/−2": 1.6}, "window": [0.46, 1.11], "at_the_core": "none found", "binding_eV_with_the_Fermi_level_at_the_window's_ends": [1.19, 1.01]}, "HSE06": {"crystal's_gap": 2.23, "in_the_perfect_crystal": {"+1/0": 0.27, "0/−1": 0.97, "−1/−2": 1.95}, "window": [0.76, 1.51], "at_the_core": {"+1/0": 0.87, "0/−1": 1.24}, "binding_eV_with_the_Fermi_level_at_the_window's_ends": [1.34, 0.95]}}, "by_place": {"about": "r²SCAN's binding at each unlike place that it relaxed, with the charge 0 there and in the perfect crystal. It leaves out 2 where the defect didn't hold that charge or the other dislocation changed, which may be lower.", "columns": ["x from the core's middle (Å)", "y", "the clean site's volume (% over the crystal's)", "nearest atoms", "binding (eV)"], "rows": [[-1.6, 0.6, -1.5, "5 P at 2.31–2.58 Å", 1.19], [2.8, 0.7, 1.0, "4 P at 2.25–2.44 Å", 0.74], [1.0, 3.6, 10.9, "4 P at 2.39–2.51 Å", 0.44], [-7.9, 10.4, 0.2, "4 P at 2.35–2.36 Å", 0.08, "between the dislocations"]]}, "structures_in_r²SCAN": {"about": "Of the main states. Atoms are given in Å from the guest, with z along the line, and at the core y normal to {111}. The crystal's nearest neighbours are 2.36 Å apart. A Löwdin charge depends on its basis, and suits only a comparison of the two places.", "clean_core": {"period_ang": 3.86, "in_7.71_ang_of_line": {"rings_of_3_4_5_or_7_atoms": {"5": 2, "7": 6}, "atoms_without_their_four_usual_neighbours": {"P bonded to 2 Ga and 1 P": 2, "P bonded to 3 Ga and 1 P": 2}}, "shortest_and_longest_bonds_ang": {"Ga–P": [2.29, 2.52], "P–P": [2.21, 2.21]}, "least_and_greatest_bond_angle_deg": [85, 137]}, "at_the_core": {"ang_from_the_core's_middle": 1.7, "side": "away from the extra half-plane (stretched)", "clean_site's_Voronoi_volume_percent_over_the_crystal's": -1.5, "clean_site's_neighbours": {"P": 4}, "electron's_potential_energy_at_the_clean_site_over_the_far_atoms'_eV": 0.05, "nearest_atoms": "5 P at 2.31–2.58 Å", "ang_off_its_site": 0.39, "host_atoms_that_moved_over_0.3_bonds": 0, "Lowdin_charge_e": 0.83, "moment_added_to_the_cell_muB": 3.0, "guest's_Hirshfeld_moment_muB": 2.96, "atoms": ["Cr 0.00 0.00 0.00", "P 0.42 -1.10 -1.99", "P 0.62 -0.85 2.08", "P 0.35 2.40 0.25", "P 2.21 -0.87 -0.79", "P -2.49 -0.65 0.03", "Ga -0.09 -3.11 1.71", "Ga -0.83 3.22 -1.70", "Ga -0.44 0.09 -3.83", "Ga -0.34 0.13 3.96", "Ga -0.83 3.29 2.09", "Ga -0.11 -3.35 -2.21", "Ga -3.61 0.19 1.93", "Ga -3.68 0.18 -1.81", "P 0.81 -4.07 -0.25", "Ga 2.67 3.18 0.34", "P 2.47 -0.88 3.23"]}, "in_the_perfect_crystal": {"nearest_atoms": "4 P at 2.37–2.38 Å", "ang_off_its_site": 0.07, "host_atoms_that_moved_over_0.3_bonds": 0, "Lowdin_charge_e": 0.86, "moment_added_to_the_cell_muB": 4.0, "guest's_Hirshfeld_moment_muB": 3.41, "charge_correction_eV": 0.06, "atoms": ["Cr 0.00 0.00 0.00", "P 1.12 -0.79 -1.93", "P 0.05 2.38 -0.10", "P 1.20 -0.85 1.88", "P -2.23 -0.84 -0.10", "Ga -1.06 3.12 1.83", "Ga 0.06 -0.05 3.77", "Ga -3.30 -0.04 1.83", "Ga -2.22 -3.17 -0.06", "Ga 2.25 3.15 -0.06", "Ga 3.37 -0.04 1.90", "Ga -3.33 -0.04 -1.98", "Ga 1.14 -3.14 -1.97", "Ga 1.16 -3.17 1.90", "Ga 0.04 -0.03 -3.88", "Ga -1.08 3.15 -1.98", "Ga 3.34 -0.03 -1.97"]}}, "notes_on_the_results": {"doubts": ["Our DFT code warned of reoriented_spins in r²SCAN."]}, "run_times": ["r²SCAN relaxation of the host alone in the dipole's cell, with a search for lower electronic states, in our DFT code (576 atoms): 45 s on one H100.", "a search of a defect's sites and shapes, with the learned potential PET-OMat, 2 runs (576 atoms): 117 to 245 s each on 16 vCPUs (AMD EPYC 9755, Intel Xeon).", "r²SCAN relaxation of the defect in the dipole's cell, with a search for lower electronic states, in our DFT code, 12 runs (576 atoms): 77 to 146 s each on one H100.", "relaxations with a learned potential, and not DFT, 7 runs (576 atoms): 4 to 9 s each on one shared H100.", "r²SCAN relaxation of the host after the guest has left, in the dipole's cell, with a search for lower electronic states, in our DFT code, 7 runs (576 atoms): 44 to 75 s each on one H100.", "HSE06 single point of the defect in the dipole's cell, with a search for lower electronic states, in our DFT code, 4 runs (576 atoms): 241 to 305 s each on one H100.", "HSE06 single point of the host alone in the dipole's cell, with a search for lower electronic states, in our DFT code (576 atoms): 85 s on one H100.", "r²SCAN relaxation of carriers that the clean core traps, in the dipole's cell, with a search for lower electronic states, in our DFT code, 8 runs (576 atoms): 46 to 149 s each on one H100.", "HSE06 single point of carriers that the clean core traps, in the dipole's cell, with a search for lower electronic states, in our DFT code, 2 runs (576 atoms): 87 to 97 s each on one H100.", "dielectric-dependent r²SCAN hybrid single point of the defect in the dipole's cell, with a search for lower electronic states, in our DFT code (576 atoms): 259 s on one H100.", "dielectric-dependent r²SCAN hybrid single point of the host alone in the dipole's cell, with a search for lower electronic states, in our DFT code (576 atoms): 116 s on one H100.", "r²SCAN relaxation of the host alone in the perfect supercell, with a search for lower electronic states, in our DFT code (576 atoms): 35 s on one H200.", "r²SCAN relaxation of the defect in the perfect supercell, with a search for lower electronic states, in our DFT code, 4 runs (576 atoms): 72 to 175 s each on one H100.", "HSE06 single point of the defect in the perfect supercell, with a search for lower electronic states, in our DFT code, 4 runs (576 atoms): 129 to 515 s each on one H100.", "HSE06 single point of the host alone in the perfect supercell, with a search for lower electronic states, in our DFT code (576 atoms): 79 s on one H200.", "dielectric-dependent r²SCAN hybrid single point of the defect in the perfect supercell, with a search for lower electronic states, in our DFT code (576 atoms): 439 s on one H100.", "dielectric-dependent r²SCAN hybrid single point of the host alone in the perfect supercell, with a search for lower electronic states, in our DFT code (576 atoms): 112 s on one H200."]}